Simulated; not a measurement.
{"conductor": "Cu (fcc)", "boundary": "Σ29 (730)[001] symmetric tilt boundary", "disorientation_deg": 43.6, "series": ["The resistance of grain boundaries in Cu (fcc): symmetric tilt about [001]", "The resistance of the Σ29 (730)[001] symmetric tilt boundary in cubic conductors"], "method": "Landauer transmission at zero bias between two semi-infinite perfect crystals, from plane-wave PAW DFT in our DFT code, in r²SCAN, PBEsol and LAK (the meta-GGA of Lebeda, Aschebrock and Kümmel), all on one structure. The junction's potential comes from a slab of 230 atoms, with about 15 Å or more of each crystal, k-points that span 38 Å or more, a Gaussian smearing of 0.1 eV and no search for lower electronic states. The program then solved that slab again with Fermi–Dirac occupations at 300 K, on k-points that it chose for an error of 1% in the resistance (68 inequivalent ones in r²SCAN, where the table of runs counts the first run's). Each crystal's potential comes from a bulk run of its own. The plane waves fade out smoothly around 450 eV in r²SCAN, 360 eV in PBEsol and 570 eV in LAK. The conductance per area, G, is averaged over the electrons' energies at 300 K, with the atoms at rest, and is summed over 728 inequivalent k-points in r²SCAN, which the program refined. With G₁ and G₂ the perfect crystals' ballistic conductances, the specific resistance is 1/G − (1/G₁ + 1/G₂)/2, a formula that takes the arriving electrons' directions to be randomised. 1 fΩ m² is 10⁻¹⁵ Ω m².", "structure_found_by": "The clean boundary is flat, ordered and at 0 K. 758 trials on interatomic potentials, ranked by the learned potential PET-MAD, proposed its forms. r²SCAN relaxed the best in a periodic bicrystal, whose boundaries are about 12 Å apart, and this is the lowest that ended soundly, or the simplest that ties with it. It was then set between two perfect crystals at r²SCAN's lattice, which were held at the offset of that bicrystal's grains, and r²SCAN relaxed the 24 Å between them again, in a slab with about 7 Å or more of each.", "tests": "On 15 ordered grain boundaries in 11 conductors, 25 Å of each crystal in the slab changed the resistance by at most 0.5%. Relaxing a region about 10 Å thicker around each of those boundaries changed its resistance by at most 2%. As a second code, SIESTA with TBtrans repeated 200 of our smaller ordered boundaries in PBEsol, on the same structures and by the same formula. Of those, 95 had a guest, and 183 were drawn at random. It gave no result on 2 more. Our DFT code's whole resistance differed from SIESTA's by a median 1.3%, and by at most 20%.", "lab_check": "This method missed its lab check. As a share of what measured polycrystals show for each boundary crossed, which is itself uncertain by up to twofold, the median resistance of clean coincidence boundaries was about 90% in Al, 20% in Cu and 20% in Ni. Against less certain measurements it was about 50% in Au and 80% in Mo. Aluminium's coherent twin resisted 9 times as much as in its one measurement, in each of two programs. Earlier studies by this method missed too, as real boundaries in bulk metals resisted more than the calculated ones.", "results": {"r²SCAN": {"specific_resistance_fOhm_m2": 0.15, "conductance_per_fOhm_m2": 0.983, "perfect_crystal's_ballistic_conductance_per_fOhm_m2": 1.15, "percent_of_channels_reflected": 14.7, "program's_estimate_of_the_k_sum's_error_in_the_conductance_percent": 0.2}, "PBEsol": {"specific_resistance_fOhm_m2": 0.148, "conductance_per_fOhm_m2": 0.9867, "perfect_crystal's_ballistic_conductance_per_fOhm_m2": 1.15, "percent_of_channels_reflected": 14.6, "program's_estimate_of_the_k_sum's_error_in_the_conductance_percent": 0.2}, "LAK": {"specific_resistance_fOhm_m2": 0.154, "conductance_per_fOhm_m2": 0.9768, "perfect_crystal's_ballistic_conductance_per_fOhm_m2": 1.15, "percent_of_channels_reflected": 15.0, "program's_estimate_of_the_k_sum's_error_in_the_conductance_percent": 0.2}}, "range_across_methods_as_percent_of_their_mean": 4.2, "resistivity_that_one_such_boundary_across_a_line_every_10_nm_would_add_uOhm_cm": {"r²SCAN": 1.5, "PBEsol": 1.48, "LAK": 1.54}, "the_boundary": {"about": "In r²SCAN, for the clean boundary in the periodic bicrystal. A bond joins atoms within 3.05 Å. An atom is disturbed if its neighbours lie, as a root mean square, over a tenth of the shortest bond from their places in either grain.", "lattice_constants_A": [3.576, 3.576, 3.576], "energy_J_m2": 1.08, "excess_volume_A3_per_A2": 0.34, "repeat's_area_A2": 48.7, "the_boundary's_plane_is": "a mirror", "disturbed_atoms_per_nm2": 32.9, "net_bonds_missing_per_nm2": 18.5, "shortest_distances_A": {"bicrystal": {"Cu–Cu": 2.24}, "bulk": {"Cu–Cu": 2.53}}}, "its_electrons": {"method": "r²SCAN", "percent_reflected_at_0.15_eV_below_the_Fermi_level_at_it_and_0.15_eV_above": [14, 15, 16], "least_and_most_Bader_charge_e": {"between_the_crystals": {"Cu": [-0.1, 0.12]}, "in_the_lower_crystal": {"Cu": 0.0}}}, "structure": {"repeat_in_the_plane_A": [[3.5757, 0.0, 0.0], [0.0, 13.6157, 0.0]], "lower_crystal": {"fills_the_heights_below_A": -0.067, "vectors_A": [[-3.5757, 0.0, 0.0], [0.0, -13.6157, 0.0], [1.7878, 3.9908, 0.2348]], "atoms_A": [["Cu", 0.894, 11.62, 5.919]]}, "atoms_between_A": [["Cu", 2.682, 7.159, 0.049], ["Cu", 0.894, 11.158, 0.271], ["Cu", 2.682, 1.531, 0.519], ["Cu", 0.894, 5.512, 0.758], ["Cu", 2.682, 9.511, 0.98], ["Cu", 0.894, 13.508, 1.222], ["Cu", 2.682, 3.869, 1.473], ["Cu", 0.894, 7.865, 1.687], ["Cu", 2.682, 11.87, 1.912], ["Cu", 0.894, 2.233, 2.176], ["Cu", 2.682, 6.217, 2.399], ["Cu", 0.894, 10.224, 2.604], ["Cu", 2.682, 0.596, 2.873], ["Cu", 0.894, 4.57, 3.121], ["Cu", 2.682, 8.575, 3.32], ["Cu", 0.894, 12.575, 3.563], ["Cu", 2.682, 2.925, 3.841], ["Cu", 0.894, 6.925, 4.031], ["Cu", 2.682, 10.939, 4.236], ["Cu", 0.894, 1.288, 4.538], ["Cu", 2.682, 5.274, 4.755], ["Cu", 0.894, 9.295, 4.935], ["Cu", 2.682, 13.274, 5.227], ["Cu", 0.894, 3.623, 5.487], ["Cu", 2.682, 7.642, 5.655], ["Cu", 0.894, 11.649, 5.896], ["Cu", 2.682, 1.976, 6.211], ["Cu", 0.894, 5.988, 6.373], ["Cu", 2.682, 10.026, 6.553], ["Cu", 0.894, 0.347, 6.912], ["Cu", 2.682, 4.32, 7.113], ["Cu", 0.894, 8.367, 7.258], ["Cu", 2.682, 12.351, 7.586], ["Cu", 0.894, 2.664, 7.868], ["Cu", 2.682, 6.697, 7.99], ["Cu", 0.894, 10.749, 8.233], ["Cu", 2.682, 1.04, 8.593], ["Cu", 0.894, 5.036, 8.693], ["Cu", 2.682, 9.126, 8.827], ["Cu", 0.894, 13.042, 9.313], ["Cu", 2.682, 3.348, 9.49], ["Cu", 0.894, 7.364, 9.552], ["Cu", 2.682, 11.457, 9.948], ["Cu", 0.894, 1.745, 10.35], ["Cu", 2.682, 5.731, 10.407], ["Cu", 0.894, 9.782, 10.534], ["Cu", 2.682, 0.124, 10.909], ["Cu", 0.894, 4.131, 10.939], ["Cu", 2.682, 8.099, 10.953], ["Cu", 0.894, 12.189, 12.072], ["Cu", 2.682, 2.562, 12.072], ["Cu", 0.894, 6.549, 12.072], ["Cu", 2.682, 10.358, 12.072], ["Cu", 2.682, 8.099, 13.191], ["Cu", 0.894, 4.131, 13.206], ["Cu", 2.682, 0.124, 13.235], ["Cu", 0.894, 9.782, 13.61], ["Cu", 2.682, 5.731, 13.738], ["Cu", 0.894, 1.745, 13.794], ["Cu", 2.682, 11.457, 14.197], ["Cu", 0.894, 7.364, 14.592], ["Cu", 2.682, 3.348, 14.654], ["Cu", 0.894, 13.042, 14.832], ["Cu", 2.682, 9.126, 15.317], ["Cu", 0.894, 5.036, 15.451], ["Cu", 2.682, 1.04, 15.552], ["Cu", 0.894, 10.749, 15.912], ["Cu", 2.682, 6.697, 16.154], ["Cu", 0.894, 2.664, 16.276], ["Cu", 2.682, 12.351, 16.558], ["Cu", 0.894, 8.367, 16.887], ["Cu", 2.682, 4.32, 17.031], ["Cu", 0.894, 0.347, 17.233], ["Cu", 2.682, 10.026, 17.591], ["Cu", 0.894, 5.988, 17.771], ["Cu", 2.682, 1.976, 17.934], ["Cu", 0.894, 11.649, 18.249], ["Cu", 2.682, 7.642, 18.49], ["Cu", 0.894, 3.623, 18.658], ["Cu", 2.682, 13.274, 18.918], ["Cu", 0.894, 9.295, 19.209], ["Cu", 2.682, 5.274, 19.389], ["Cu", 0.894, 1.288, 19.606], ["Cu", 2.682, 10.939, 19.909], ["Cu", 0.894, 6.925, 20.114], ["Cu", 2.682, 2.925, 20.304], ["Cu", 0.894, 12.575, 20.582], ["Cu", 2.682, 8.575, 20.825], ["Cu", 0.894, 4.57, 21.024], ["Cu", 2.682, 0.596, 21.271], ["Cu", 0.894, 10.224, 21.54], ["Cu", 2.682, 6.217, 21.745], ["Cu", 0.894, 2.233, 21.968], ["Cu", 2.682, 11.87, 22.233], ["Cu", 0.894, 7.865, 22.457], ["Cu", 2.682, 3.869, 22.672], ["Cu", 0.894, 13.508, 22.923], ["Cu", 2.682, 9.511, 23.164], ["Cu", 0.894, 5.512, 23.387], ["Cu", 2.682, 1.531, 23.626], ["Cu", 0.894, 11.158, 23.873], ["Cu", 2.682, 7.159, 24.096]], "upper_crystal": {"fills_the_heights_above_A": 24.212, "vectors_A": [[3.5757, 0.0, 0.0], [0.0, 13.6157, 0.0], [-1.7878, -3.9908, 0.2348]], "atoms_A": [["Cu", 2.682, 1.995, 17.991]]}}, "run_times": ["r²SCAN relaxation between two leads, in our DFT code (162 atoms): 15 s on one H200.", "r²SCAN transmission in our DFT code (230 atoms): 437 s on one H200.", "PBEsol transmission in our DFT code (230 atoms): 324 s on one H200.", "LAK transmission in our DFT code (230 atoms): 667 s on one H200."]}